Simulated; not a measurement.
{"title": "On β-ZrF₄(100) with one added ZrF₄ unit, one Zr atom takes 4 Cl in exchange for the surface's halide", "sort": "ligand exchange", "process": "A model of a step in thermal atomic layer etching. Materials and reagents are varied systematically, so this pair needn't be a known or workable etch.", "surface": "β-ZrF₄(100) with one added ZrF₄ unit. The reacting atom is the added Zr. As prepared it has 6 F as neighbours, of which 2 F are terminal. But the starting surface here is a rebuilt form that a search found, 0.06 eV below the prepared one in r²SCAN+rVV10, in which the Zr atom has 6 F as neighbours.", "notation": "Each energy is that of its equation's right side less the left, so it's negative where energy is released. What isn't in square brackets is a gas.", "series": [{"series": "On fluorides and fluorinated surfaces, a metal atom takes 4 Cl in exchange for the surface's halide", "what_changes": "the surface", "here": "β-ZrF₄(100) with one added ZrF₄ unit"}, {"series": "On surfaces of ZrF₄, a metal atom takes 4 Cl in exchange for the surface's halide", "what_changes": "the face or the site", "here": "β-ZrF₄(100) with one added ZrF₄ unit"}, {"series": "On β-ZrF₄(100) with one added ZrF₄ unit, one Zr atom takes 4 of an anionic ligand in exchange for the surface's halide", "what_changes": "the ligand", "here": "Cl"}, {"series": "On β-ZrF₄(100) with one added ZrF₄ unit, one Zr atom takes one Cl after another", "what_changes": "their number", "here": 4}, {"series": "On fluorides and fluorinated surfaces, a metal atom takes as many Cl as its valence", "what_changes": "the surface", "here": "β-ZrF₄(100) with one added ZrF₄ unit"}], "method": {"slab": "The slab was cut from the crystal, at r²SCAN+rVV10's lattice, as a stoichiometric and nonpolar one whose ending the learned potential PET-MAD chose. Both its sides were relaxed in r²SCAN+rVV10 before its lowest atoms were held. One formula unit was then put on top, in the lowest place that the potential found, as a model of a rough surface. A search with that potential then led to a lower form of its top, which DFT confirmed and relaxed. For this record DFT relaxed all but the 54 held atoms of the slab's 165 (Zr₃₃F₁₃₂), in a periodic cell of 12.59 by 12.59 Å at 75° (1.54 nm²) that is 35 Å high.", "dft": "Plane-wave PAW DFT in our DFT code, with a cutoff of 570 eV (around which the plane waves fade out), the Γ point alone, Gaussian smearing of 0.02 eV and a dipole correction. Each gas is one molecule in a box, at the same cutoff. Structures were converged on r²SCAN+rVV10's own forces, to 0.03 eV/Å unless a doubt says otherwise, by our optimiser, in which a learned potential only chooses the next point. Each energy is then a single point with a search for lower electronic states, magnetic ones included. The values in HSE06-D3(BJ), rev-vdW-DF2, RPBE and ωB97M-V are such single points on r²SCAN+rVV10's structures, and not those methods' own minima or saddles. RPBE has no dispersion term, so can put a state that dispersion binds, as it does a large adsorbed molecule, far too high.", "search": "Each changed surface was searched with the potential PET-MAD-S 1.6, learned from r²SCAN without spin, with D3(BJ) added, in 432 to 576 relaxations from random starts, short hot dynamics, ligands placed anew and hops of anions. Only forms in which every ligand is whole and bonded to the reacting atom, and no other metal atom has moved by over 1.6 Å, were counted. Those counts include a deeper search, from new starts and with more moves of anions, for the surface with 3 Cl on its Zr atom and 3 F fewer, the surface with 4 Cl on its Zr atom and 4 F fewer and the surface without its Zr atom and 4 F. For the surface with 4 Cl on its Zr atom and 4 F fewer, DFT also relaxed a form that was found from another start, or on the matching slab of Hf. The vacancy was also searched without the limit on moves, which gained 0.1 eV at most. More starts were then made from these states' forms and their relatives' (with other ligands, or more or fewer, on this slab or a like one), and most were first relaxed and ranked with a second learned potential. Such a start led DFT to the given form of [the starting surface]. This record's counts and times leave out that ranking, and the starts that weren't kept. Molecules' shapes and spins were searched with the learned potential OrbMol-v2. DFT relaxed the lowest one or few of each, and its own lowest is given. A lower form may exist.", "crystal": "The bulk crystal is ZrF₄ in the space group C2/c, relaxed in r²SCAN+rVV10, with a 3×3×4 mesh of k-points."}, "known_errors": ["This sort missed our check against the temperatures at which chlorosilanes and TiCl₄ begin to etch fluoride powders, which tests only an order. Over 17 cases, the energy of an atom's whole removal from one flat face in r²SCAN+rVV10 put 28 of 38 like pairs (74%) in the measured order, where the mark was 75% and chance gives 50%. Those cases rest on seven slabs, and no other ligand or sort of surface was tested.", "A search with twice the effort and another seed led DFT to a form of one of the changed surfaces over 0.1 eV lower in 11 of 46 repeated cases (by up to 1.33 eV). Those repeats were made without any deeper search. On halides, slabs with 1.5 to 2.1 times the atoms changed 12 cases' energies by 0.076 eV on average (2.1% of their mean size), and by at most 0.22. VASP, on the same structures and where it found the same total moments, changed 26 cases' energies by 0.035 eV on average (1.3% of their mean size), and by at most 0.18. A finer k-mesh changed 24 cases' energies by 0.007 eV on average (0.2% of their mean size), and by at most 0.08.", "With two or more ligands on the atom, one search alone can miss a far lower form. ", "Molecules and crystals passed our check of the changes between like cases, against measured or tabulated enthalpies, which include the vibrations that these energies lack. r²SCAN+rVV10's mean errors, with their shares of the enthalpies' mean size, were 0.17 eV (5%) for 19 sublimations of halides, 0.10 eV (9%) for 13 gaseous dimers and adducts, 0.31 eV (33%) for 9 gas reactions that each exchange two to four F for Cl (half of it from InF₃ alone) and 0.33 eV (35%) for 4 reactions that form gaseous acetylacetonates. In the first two groups its values mostly lie above the enthalpies. On r²SCAN+rVV10's structures the four shares were 4, 8, 50 and 52% in HSE06-D3(BJ); 11, 10, 39 and 46% in rev-vdW-DF2; 43, 42, 41 and 53% in RPBE; 4, 5, 35 and 24% in ωB97M-V.", "Energies are electronic ones, extrapolated to no smearing, with no zero-point, thermal or entropy terms and no spin–orbit coupling. They hold for this slab and coverage, and the slab's size wasn't varied for this case.", "These are differences between minima. No barrier was calculated, nor any decomposition of the ligands, and each gas is the one written molecule, though some would condense or form larger ones."], "values": [{"quantity": "energy to take up the last ligand from its acid", "definition": "[the surface with 3 Cl on its Zr atom and 3 F fewer] + HCl → [the surface with 4 Cl on its Zr atom and 4 F fewer] + HF", "eV": {"r²SCAN+rVV10": 0.42, "HSE06-D3(BJ)": 0.32, "rev-vdW-DF2": 0.36, "RPBE": 0.41, "ωB97M-V": 0.41}, "agreement": "The 4 methods with dispersion agree on the sign, and span 0.10 eV, or 24% of r²SCAN+rVV10's value. RPBE, without dispersion, has the same sign as r²SCAN+rVV10."}, {"quantity": "energy for the atom to leave with its ligands", "definition": "[the surface with 4 Cl on its Zr atom and 4 F fewer] → [the surface without its Zr atom and 4 F] + ZrCl₄", "eV": {"r²SCAN+rVV10": 1.55, "HSE06-D3(BJ)": 1.33, "rev-vdW-DF2": 1.02, "RPBE": -0.72, "ωB97M-V": 1.63}, "agreement": "The 4 methods with dispersion agree on the sign, and span 0.61 eV, or 39% of r²SCAN+rVV10's value. RPBE, without dispersion, has the opposite sign to r²SCAN+rVV10."}, {"quantity": "energy for the atom to leave as its plain halide", "definition": "[the starting surface] → [the surface without its Zr atom and 4 F] + ZrF₄", "eV": {"r²SCAN+rVV10": 2.1, "HSE06-D3(BJ)": 1.54, "rev-vdW-DF2": 1.21, "RPBE": -0.87, "ωB97M-V": 2.12}, "agreement": "The 4 methods with dispersion agree on the sign, and span 0.91 eV, or 43% of r²SCAN+rVV10's value. RPBE, without dispersion, has the opposite sign to r²SCAN+rVV10."}, {"quantity": "energy of the whole removal from this site", "definition": "[the starting surface] + 4 HCl → [the surface without its Zr atom and 4 F] + ZrCl₄ + 4 HF", "eV": {"r²SCAN+rVV10": 2.89, "HSE06-D3(BJ)": 2.09, "rev-vdW-DF2": 2.1, "RPBE": 0.1, "ωB97M-V": 2.99}, "agreement": "The 4 methods with dispersion agree on the sign, and span 0.90 eV, or 31% of r²SCAN+rVV10's value. RPBE, without dispersion, has the same sign as r²SCAN+rVV10."}, {"quantity": "energy of the whole removal from the bulk crystal", "definition": "[one Zr atom's share of the bulk crystal] + 4 HCl → ZrCl₄ + 4 HF", "eV": {"r²SCAN+rVV10": 3.38, "HSE06-D3(BJ)": 2.84, "rev-vdW-DF2": 2.78, "RPBE": 1.34, "ωB97M-V": 3.5}, "agreement": "The 4 methods with dispersion agree on the sign, and span 0.72 eV, or 21% of r²SCAN+rVV10's value. RPBE, without dispersion, has the same sign as r²SCAN+rVV10."}, {"quantity": "energy to take up the last ligand from another reagent", "definition": "[the surface with 3 Cl on its Zr atom and 3 F fewer] + SiCl₄ → [the surface with 4 Cl on its Zr atom and 4 F fewer] + SiFCl₃", "eV": {"r²SCAN+rVV10": -0.12, "HSE06-D3(BJ)": -0.11, "rev-vdW-DF2": -0.12, "RPBE": -0.05, "ωB97M-V": -0.12}, "agreement": "The 4 methods with dispersion agree on the sign, and span 0.01 eV, or 8% of r²SCAN+rVV10's value. RPBE, without dispersion, has the same sign as r²SCAN+rVV10."}, {"quantity": "energy of the whole removal from this site by that reagent", "definition": "[the starting surface] + 4 SiCl₄ → [the surface without its Zr atom and 4 F] + ZrCl₄ + 4 SiFCl₃", "eV": {"r²SCAN+rVV10": 0.71, "HSE06-D3(BJ)": 0.36, "rev-vdW-DF2": 0.18, "RPBE": -1.75, "ωB97M-V": 0.91}, "agreement": "The 4 methods with dispersion agree on the sign, and span 0.73 eV, or 103% of r²SCAN+rVV10's value. RPBE, without dispersion, has the opposite sign to r²SCAN+rVV10."}], "notes": ["HSE06-D3(BJ), rev-vdW-DF2 and above all RPBE put the prepared surface below the rebuilt one, which shifts their values wherever only one side is rebuilt.", "In the search for the surface with 4 Cl on its Zr atom and 4 F fewer, the learned potential met a form 0.12 eV below the given one, in which a ligand was no longer bonded to the reacting atom, and which DFT didn't calculate. That form was passed over, so the state may be metastable.", "With 4 Cl, the Zr atom has moved 2.0 Å from its place in the rebuilt surface.", "With 4 Cl, a ligand is mainly bonded to a neighbouring Zr atom."], "states": {"about": "All of these are r²SCAN+rVV10's, unless a key names another method. An atom's number is its place in the cell, and a bonded neighbour is any atom within about 1.3 times the sum of the covalent radii. A slab's gap and edges are those of the whole thin slab at its k-points, surface states and underside included, so they aren't the material's own. Where a molecule has no bound empty level, its LUMO is a state of its box. The dipole is the whole cell's, and is positive where its positive end is on top. Numbers differ from state to state. Positions are those of the reacting atom, its ligands and their bonded neighbours, or of the atoms around a vacancy, with the vacuum along +z.", "each": [{"state": "the starting surface", "formula": "Zr₃₃F₁₃₂", "other_starts_relaxed_by_dft_lie_higher_by_eV": [0.06], "bonded_neighbours_Å": {"Zr161": "F164 1.88, F146 2.00, F165 2.04, F162 2.07, F141 2.07, F163 2.08"}, "bonds_that_tie_it_to_the_surface_Å": {"Zr161": [2.0, 2.04, 2.07, 2.07, 2.08]}, "bader_charges_e": {"Zr161": 2.88}, "gap_eV": {"r²SCAN+rVV10": 5.35, "HSE06-D3(BJ)": 6.89}, "band_edges_from_the_vacuum_eV": {"r²SCAN+rVV10": {"highest_filled": -10.2, "lowest_empty": -4.84}, "HSE06-D3(BJ)": {"highest_filled": -11.37, "lowest_empty": -4.48}}, "dipole_e_Å": 0.36, "positions_Å": "F141 9.02 8.54 17.37; F146 10.94 7.50 18.76; Zr161 9.47 8.69 19.39; F162 7.69 9.72 19.18; F163 10.50 10.39 18.79; F164 9.75 8.88 21.24; F165 8.31 7.00 19.41"}, {"state": "the surface with 3 Cl on its Zr atom and 3 F fewer", "formula": "Zr₃₃Cl₃F₁₂₉", "other_starts_relaxed_by_dft_lie_higher_by_eV": [0.12, 0.12, 0.15], "bonded_neighbours_Å": {"Zr161": "F162 2.06, F146 2.08, F141 2.19, Cl164 2.32, Cl163 2.34, Cl165 2.62"}, "bonds_that_tie_it_to_the_surface_Å": {"Zr161": [2.06, 2.08, 2.19]}, "ligands'_bonds_to_metal_atoms_Å": ["Cl: Cl163–Zr161 2.34", "Cl: Cl164–Zr161 2.32", "Cl: Cl165–Zr23 2.57, Cl165–Zr161 2.62"], "rise_from_its_starting_place_Å": 0.56, "bader_charges_e": {"Zr161": 2.62, "Cl163": -0.58, "Cl164": -0.56, "Cl165": -0.64, "sum over the ligands": -1.77}, "gap_eV": {"r²SCAN+rVV10": 3.21, "HSE06-D3(BJ)": 4.2}, "dipole_e_Å": -0.02}, {"state": "the surface with 4 Cl on its Zr atom and 4 F fewer", "formula": "Zr₃₃Cl₄F₁₂₈", "other_starts_relaxed_by_dft_lie_higher_by_eV": [0.11, 0.12, 0.16, 0.23, 0.28], "bonded_neighbours_Å": {"Zr160": "F145 2.05, F161 2.10, Cl165 2.31, Cl162 2.33, Cl164 2.54, Cl163 2.87"}, "bonds_that_tie_it_to_the_surface_Å": {"Zr160": [2.05, 2.1]}, "ligands'_bonds_to_metal_atoms_Å": ["Cl: Cl162–Zr160 2.33", "Cl: Cl163–Zr24 2.46, Cl163–Zr160 2.87", "Cl: Cl164–Zr26 2.67, Cl164–Zr160 2.54", "Cl: Cl165–Zr160 2.31"], "rise_from_its_starting_place_Å": 0.88, "bader_charges_e": {"Zr160": 2.55, "Cl162": -0.58, "Cl163": -0.65, "Cl164": -0.62, "Cl165": -0.53, "sum over the ligands": -2.38}, "gap_eV": {"r²SCAN+rVV10": 3.69, "HSE06-D3(BJ)": 4.69}, "band_edges_from_the_vacuum_eV": {"r²SCAN+rVV10": {"highest_filled": -8.72, "lowest_empty": -5.03}, "HSE06-D3(BJ)": {"highest_filled": -9.34, "lowest_empty": -4.66}}, "dipole_e_Å": 0.22, "positions_Å": "Zr24 10.70 3.40 17.88; Zr26 12.36 7.19 17.07; F145 8.55 6.46 19.67; Zr160 10.40 7.11 20.27; F161 10.52 7.27 18.18; Cl162 10.56 6.57 22.53; Cl163 11.23 4.37 20.08; Cl164 12.85 7.40 19.68; Cl165 9.80 9.33 20.47"}, {"state": "HCl", "formula": "HCl", "bonded_neighbours_Å": {"H1": "Cl2 1.28"}, "bader_charges_e": {"H1": 0.29, "Cl2": -0.29}}, {"state": "HF", "formula": "HF", "bonded_neighbours_Å": {"H1": "F2 0.92"}, "bader_charges_e": {"H1": 0.72, "F2": -0.72}}, {"state": "the surface without its Zr atom and 4 F", "formula": "Zr₃₂F₁₂₈", "other_starts_relaxed_by_dft_lie_higher_by_eV": [0.28], "bonded_neighbours_Å": {"F141": "Zr21 1.88", "F160": "Zr23 1.87", "Zr21": "F141 1.88, F142 1.91, F114 2.12, F111 2.14, F127 2.17, F110 2.21, F128 2.25", "Zr30": "F147 1.87, F128 2.02, F117 2.04, F134 2.04, F139 2.05, F109 2.12", "Zr26": "F148 1.87, F118 2.07, F122 2.08, F120 2.08, F125 2.10, F126 2.15, F121 2.20", "Zr22": "8 F at 2.07 to 2.14"}, "gap_eV": {"r²SCAN+rVV10": 5.56, "HSE06-D3(BJ)": 7.06}, "dipole_e_Å": 0.02, "positions_Å": "Zr21 5.99 9.62 17.95; Zr22 8.85 8.41 15.14; Zr26 12.36 7.21 17.04; Zr30 7.30 5.73 17.91; F141 6.92 10.15 19.50; F160 11.33 11.30 18.92"}, {"state": "ZrCl₄", "formula": "ZrCl₄", "bonded_neighbours_Å": {"Zr1": "Cl5 2.32, Cl2 2.32, Cl4 2.32, Cl3 2.32"}, "bader_charges_e": {"Zr1": 2.35, "Cl2": -0.59, "Cl3": -0.59, "Cl4": -0.59, "Cl5": -0.59}, "homo_lumo_gap_eV": {"r²SCAN+rVV10": 5.3, "HSE06-D3(BJ)": 6.2}, "positions_Å": "Zr1 7.98 7.99 7.93; Cl2 9.73 6.72 7.08; Cl3 6.27 6.58 8.64; Cl4 8.74 9.26 9.72; Cl5 7.17 9.41 6.27"}, {"state": "ZrF₄", "formula": "ZrF₄", "bonded_neighbours_Å": {"Zr1": "F5 1.90, F3 1.90, F2 1.90, F4 1.90"}, "bader_charges_e": {"Zr1": 2.75, "F5": -0.69}}, {"state": "SiCl₄", "formula": "SiCl₄", "bonded_neighbours_Å": {"Si1": "Cl3 2.02, Cl2 2.02, Cl5 2.02, Cl4 2.02"}, "bader_charges_e": {"Si1": 3.03, "Cl5": -0.76}}, {"state": "SiFCl₃", "formula": "SiCl₃F", "bonded_neighbours_Å": {"Si1": "F2 1.57, Cl3 2.01, Cl4 2.01, Cl5 2.01"}, "bader_charges_e": {"Si1": 3.14, "F2": -0.86, "Cl5": -0.76}}]}, "run_times": ["r²SCAN+rVV10 relaxation in our DFT code, with the learned potential PET-MAD choosing the steps, 16 runs (160 to 165 atoms): 61 to 189 s each on 16 vCPUs (AMD EPYC, AMD EPYC 9755, Intel Xeon).", "r²SCAN+rVV10 single point in our DFT code, with a search for lower electronic states, 16 runs (160 to 165 atoms): 142 to 336 s each on 16 vCPUs (AMD EPYC, AMD EPYC 9755, Intel Xeon).", "search for low forms with the learned potential PET-MAD and D3(BJ), 11 runs (160 to 165 atoms): 2,117 to 7,185 s each on 16 vCPUs (AMD EPYC, Intel Xeon).", "search for low forms with the learned potential PET-MAD and D3(BJ) (165 atoms): 3,458 s on 32 vCPUs (AMD EPYC).", "rev-vdW-DF2 single point in our DFT code, with a search for lower electronic states, 5 runs (160 to 165 atoms): 96 to 187 s each on 16 vCPUs (AMD EPYC, AMD EPYC 9755, Intel Xeon).", "RPBE single point in our DFT code, with a search for lower electronic states, 5 runs (160 to 165 atoms): 77 to 309 s each on 16 vCPUs (AMD EPYC, AMD EPYC 9755, Intel Xeon).", "HSE06-D3(BJ) single point in our DFT code, with a search for lower electronic states, 2 runs (165 atoms): 23 to 27 s each on one H100.", "ωB97M-V single point in our DFT code, with a search for lower electronic states, 2 runs (165 atoms): 79 to 92 s each on one H100.", "HSE06-D3(BJ) single point in our DFT code, with a search for lower electronic states, 3 runs (160 to 165 atoms): 21 to 22 s each on one H200.", "ωB97M-V single point in our DFT code, with a search for lower electronic states, 3 runs (160 to 165 atoms): 59 to 69 s each on one H200.", "search for a molecule's low forms with the learned potential OrbMol-v2, 6 runs (2 to 5 atoms): 9 to 18 s each on 8 vCPUs (AMD EPYC, Intel Xeon).", "r²SCAN+rVV10 relaxation of a molecule in our DFT code, with the learned potential OrbMol-v2 choosing the steps, 6 runs (2 to 5 atoms): 12 to 17 s each on 16 vCPUs (AMD EPYC).", "r²SCAN+rVV10 single point of a molecule in our DFT code, with a search for lower electronic states, 6 runs (2 to 5 atoms): 31 to 44 s each on 8 vCPUs (AMD EPYC).", "rev-vdW-DF2 single point of a molecule in our DFT code, with a search for lower electronic states, 6 runs (2 to 5 atoms): 18 to 26 s each on 8 vCPUs (AMD EPYC).", "RPBE single point of a molecule in our DFT code, with a search for lower electronic states, 6 runs (2 to 5 atoms): 9 to 12 s each on 8 vCPUs (AMD EPYC).", "HSE06-D3(BJ) single point of a molecule in our DFT code, with a search for lower electronic states, 4 runs (2 to 5 atoms): 17 to 28 s each on 8 vCPUs (AMD EPYC).", "ωB97M-V single point of a molecule in our DFT code, with a search for lower electronic states, 4 runs (2 to 5 atoms): 60 to 99 s each on 8 vCPUs (AMD EPYC).", "HSE06-D3(BJ) single point of a molecule in our DFT code, with a search for lower electronic states, 2 runs (5 atoms): 12 s each on one H200.", "ωB97M-V single point of a molecule in our DFT code, with a search for lower electronic states (5 atoms): 21 s on one H100.", "ωB97M-V single point of a molecule in our DFT code, with a search for lower electronic states (5 atoms): 14 s on one H200.", "r²SCAN+rVV10 single point of the bulk crystal in our DFT code, with a search for lower electronic states (30 atoms): 18 s on 16 vCPUs (AMD EPYC).", "rev-vdW-DF2 single point of the bulk crystal in our DFT code, with a search for lower electronic states (30 atoms): 11 s on 16 vCPUs (AMD EPYC).", "RPBE single point of the bulk crystal in our DFT code, with a search for lower electronic states (30 atoms): 10 s on 16 vCPUs (AMD EPYC).", "HSE06-D3(BJ) single point of the bulk crystal in our DFT code, with a search for lower electronic states (30 atoms): 23 s on one H200.", "ωB97M-V single point of the bulk crystal in our DFT code, with a search for lower electronic states (30 atoms): 36 s on one H200."]}